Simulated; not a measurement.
{"formula": "RbOsOCl4", "space_group": "C2/m", "property": "relaxed structure and formation energy", "method": {"name": "r²SCAN+rVV10", "program": "dft"}, "notes": ["The values with spin–orbit coupling rest on a further run, with no atom moved and the spins started along c. All the others leave it out.", "The hull is built from a list of measured and predicted phases of these elements, in the same method. Most of those were relaxed by a learned potential and then loosely by DFT, which in a few left the potential's cell as it was.", "In our tests the cohesive energies of 22 transition metals missed by 0.4 eV per atom on average, and a compound carries its elements' errors in proportion.", "A label such as Cl1 counts that element's sites, in the structure's order.", "The formation energy is relative to bcc Rb, hcp Os, O₂ molecules and Cl₂ molecules.", "Our list of phases has no other structure of this formula, so none was compared.", "Its gap is called direct or indirect in the zone of the magnetic cell, which is twice as large as the crystal's primitive cell and folds its bands.", "Without a U, the gap in r²SCAN+rVV10 of a compound with moments on an open d shell can be several times too narrow.", "The magnetic orders were compared without spin–orbit coupling, which is strong on Os, and can change which is lowest.", "r²SCAN+rVV10 can choose the wrong magnetic order, or give one to a crystal that really has none."], "structure": {"cell": {"a": 12.07, "b": 3.743, "c": 7.545, "beta": 109.63}, "sites": [["Rb", "2a", 0, 0, 0], ["Os", "2d", 0, 0.5, 0.5], ["O", "2c", 0, 0, 0.5], ["Cl", "4i", 0.3498, 0, 0.205], ["Cl", "4i", 0.3595, 0, 0.6486]], "relaxed_in": "r²SCAN+rVV10", "before_relaxation": {"source": "a calculated one from the Open Quantum Materials Database", "space_group": "C2/m", "cell": {"a": 13.286, "b": 3.729, "c": 7.684, "beta": 109.24}, "sites": [["Rb", "2a", 0, 0, 0], ["Os", "2d", 0, 0.5, 0.5], ["O", "2c", 0, 0, 0.5], ["Cl", "4i", 0.365, 0, 0.2075], ["Cl", "4i", 0.3686, 0, 0.6435]]}}, "values": {"formation_energy_eV_per_atom": -1.283, "energy_above_hull_meV_per_atom": 19, "cohesive_energy_eV_per_atom": 3.79, "band_gap_eV": 0.42, "gap_is_direct": true, "least_direct_gap_eV": 0.42, "density_g_per_cm3": 4.48, "volume_Å3_per_atom": 22.93, "magnetic_order": "antiferromagnetic", "kind_of_order_is_decided_in_this_method": true, "net_moment_μB_per_formula_unit": 0.0, "formation_energy_with_spin_orbit_eV_per_atom": -1.287, "band_gap_with_spin_orbit_eV": 0.34, "dimensions_of_bonding": 3, "is_polar": false, "nearest_neighbours_Å": {"Os–O": 1.87, "Os–Cl": 2.33, "Rb–Cl": 3.22}, "neighbours": {"Rb": "10 Cl (4 at 3.22, 4 at 3.33 and 2 at 3.98 Å) and 2 Rb at 3.74 Å", "Os": "2 O at 1.87 Å (180° apart) and 4 Cl (2 at 2.33 and 2 at 2.35 Å) [OsO₂Cl₄ octahedron]", "O": "2 Os at 1.87 Å (180° apart)", "Cl1": "1 Os at 2.35 Å and 3 Rb (2 at 3.33 and 1 at 3.98 Å)", "Cl2": "1 Os at 2.33 Å and 2 Rb at 3.22 Å"}, "shortest_distances_of_other_pairs_Å": {"Os–Os": 3.74, "Rb–O": 3.77}, "lowest_mixture_of_other_formulas": [{"formula": "Rb2OsCl6", "space_group": "I4/mmm", "share_of_atoms": 0.429, "formation_energy_eV_per_atom": -1.515, "structure_is_by_analogy": true}, {"formula": "RbOsCl6", "space_group": "C2/c", "share_of_atoms": 0.381, "formation_energy_eV_per_atom": -1.171, "structure_is_by_analogy": true}, {"formula": "Os2O5", "space_group": "C2/c", "share_of_atoms": 0.111, "formation_energy_eV_per_atom": -1.124, "structure_is_from": "OQMD"}, {"formula": "OsO4", "space_group": "C2/c", "share_of_atoms": 0.079, "formation_energy_eV_per_atom": -1.022, "structure_is_from": "the Materials Project"}], "energy_above_that_mixture_meV_per_atom": 19}, "notes_on_the_results": {"notes": ["DFT reaches this structure both by itself and after a learned potential has taken the relaxation's first steps. No distortion of lower symmetry was looked for, except any that an order of spins or orbitals brings, so the crystal may be unstable against one.", "Through its 2 O and 4 Cl, Os shares corners with 2 Os (Os–O–Os 180°). That count leaves out Rb.", "The crystal's strongest bonds, judged by their lengths, formed layers before its relaxation, and now form a three-dimensional network. A bond that joins them, Rb–Cl, has shortened from 4.58 to 3.98 Å.", "The relaxed crystal is itself among the listed phases, one built by analogy with a form of RbTaOCl₄.", "Spin–orbit coupling changes the gap by at most a third, and on average narrows the direct gaps by under a third of the least one, so the bands are taken not to be inverted by it."], "on_the_method": {"known_error": "On compounds with a large volume per atom in our tests, it missed measured formation enthalpies by 0.06 eV per atom and volumes by 1.7% on average. Its competing phases and elements may have used any of our builds. Put on one zero, their energies agreed within 0.13 meV per atom in nine of ten, but about one magnetic run in fifty ended in another state."}}, "run_times": {"relaxation_and_ground_state": ["The learned potential PET-MAD, first guess at the structure, which DFT may not use (7 atoms): 10 s on 4 vCPUs (Intel Xeon).", "r²SCAN+rVV10 single point, 6 runs (7 atoms): from 9 s (200 k-points, light settings) to 17 s (144 k-points, spin-polarised, light settings) on 4 vCPUs (Intel Xeon), summing to 70 s.", "r²SCAN+rVV10 single point, 21 runs (spin-polarised, light settings): from 6 s (7 atoms, 192 k-points) to 48 s (28 atoms, 90 k-points) on 16 vCPUs, summing to 4.6 min.", "r²SCAN+rVV10 relaxation, 14 runs (spin-polarised): from 9 s (7 atoms, 108 k-points, 4 steps) to 86 s (14 atoms, 288 k-points, 4 steps) on 16 vCPUs, summing to 6.9 min.", "r²SCAN+rVV10 single point with band energies, 4 runs (14 atoms, spin-polarised): from 17 s (36 k-points, bands at 13 k-points) to 61 s (192 k-points, bands at 249 k-points) on 16 vCPUs (Intel Xeon), summing to 2.9 min.", "r²SCAN+rVV10+SOC single point with band energies, 2 runs (14 atoms, 36 k-points): 27 s (with a search for the band edges over many further k-points) and 33 s (bands at 13 k-points) on 16 vCPUs (Intel Xeon).", "Together these used 4.2 vCPU-hours."]}}